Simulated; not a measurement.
{"material": "amorphous SiO₂/largely crystalline HfO₂ with an oxide layer of 75% Zr and 25% Ca", "family": "dipole layers between amorphous silica and largely crystalline hafnia", "design": {"dopant": "Zr", "codopant": "Ca", "share": 25}, "added_cations_1e14_per_cm2": {"Ca": 1.81, "Zr": 5.44}, "method": "Learned potentials made this structure. NEP89 quenched the two films, and PET-MAD relaxed them, and then, with every mass set to 25 u, melted the middle of the stack at 5000 K, held it at 3200 K for 4.5 ps, cooled it to 1400 K in 9 ps and then to 100 K, and relaxed it. r²SCAN at 500 eV (PAW, Γ point, dipole correction) then relaxed it for up to 12 steps, towards 0.12 eV/Å. Atoms tagged 0 stayed where the potentials put them, and those tagged 2 moved as one body. The undoped stacks' and crystalline oxides' values were calculated beforehand in the DFT code, with the same PAW files. A threshold shift is the vacuum step of a blank, which is the same stack with a layer of HfO₂, less this stack's.", "check_against_measurements": "This method missed its check: for six elements, differences between mean shifts were 0.32 V off, where 0.25 was allowed and predicting no change gives 0.44. That supports a large change's direction, and not its size. The other quantities are unchecked. No measured shift was compared for Ca. No measured shift was compared for Zr.", "limits": "There is no silicon channel, gate metal or fixed charge, and the layer was put at the interface by hand. The potentials have no explicit long-range electrostatics. PET-MAD's energies favour large dipoles more than r²SCAN's do, so it probably exaggerates differences between layers. The slab's free faces can set its gap. The melt's height is fixed by an assumed volume for each oxide, which the added thickness mostly repeats.", "note": "This is one small glass. Its step scatters from glass to glass by 0.6 to 1.2 V, depending on the layer, so only the mean of many is a prediction. A state's shares are as the DFT code divides it among the atoms, and another division would give other shares.", "zero_of_the_shifts": "The blank only adds HfO₂ to HfO₂, which should shift nothing, yet its vacuum step lies 0.26 ± 0.05 V from that of the stack with no layer, for an unknown cause. So the zero of these shifts is unsure by about that much, and those from the blank were mostly more negative than the measured ones.", "threshold_shift_of_all_cells_V": {"mean": -0.308, "standard_error": 0.065, "cells": 126, "mean_from_the_stack_with_no_layer": -0.053}, "r2SCAN": {"vacuum_step_hafnia_less_silica_eV": -1.683, "slab_gap_eV": 4.496, "highest_filled_state_shares": {"O": 0.95, "Si": 0.02, "Hf": 0.01, "Zr": 0.01, "Ca": 0.01}, "lowest_empty_state_shares": {"O": 0.39, "Si": 0.0, "Hf": 0.61, "Zr": 0.0, "Ca": 0.0}, "threshold_shift_V": 0.344, "largest_force_left_eV_per_angstrom": 0.076, "dopants": {"Ca": {"effective_coordination_number": 4.41, "oxygen_bond_angstrom": 2.366, "share_of_its_oxygens_on_Si": 0.75, "share_of_its_oxygens_on_Hf": 0.38}, "Zr": {"effective_coordination_number": 5.21, "oxygen_bond_angstrom": 2.062, "share_of_its_oxygens_on_Si": 0.43, "share_of_its_oxygens_on_Hf": 0.54}}, "Si_O_Si_bridges": 41, "oxygens_on_one_Si": 14, "O_O_bonds": 0}, "structure_from_the_learned_potentials": {"cell_angstrom": [10.5, 10.5, 29.0], "elements": "O Si O O O O Si O O O Si O O O Si O O Si O Si O Si O O O Si O Si Si O Si Si O O O O Si O O O O O Si O O O O O Si Si Si Si O O O O O O O O Si O O Si Si Si O O Si O Si O Hf O O O Hf Hf Hf O O O Hf Hf O O O Hf Hf O O Hf O O O O Hf O O Hf Hf Hf O O O O O O Hf O Hf O O O O O Hf O Hf Hf O Hf O Hf O O O O O O Hf O Hf O O O O O Hf Hf O O O O O O O Zr Ca Zr Zr O O Zr O O O Zr Ca O O O O Zr O O", "tags": "1010111101100101101110101000101111011100001000010010101001000001011011002222222111221221121211111221122211222111212121212121212122112212121112111111111111111111111111", "positions_angstrom": [[8.124, 2.898, 10.436], [9.276, 6.598, 8.764], [3.69, 0.506, 11.012], [2.996, 5.014, 5.047], [0.343, 2.833, 11.01], [1.327, 7.906, 11.635], [0.73, 6.489, 12.147], [1.328, 10.199, 10.283], [1.563, 6.036, 6.778], [8.666, 6.102, 10.156], [1.713, 5.514, 15.081], [9.256, 2.443, 7.332], [2.486, 1.594, 8.771], [9.775, 9.655, 11.849], [8.118, 1.306, 7.221], [3.357, 2.617, 12.413], [4.837, 9.516, 13.605], [5.619, 5.34, 8.318], [1.312, 6.1, 13.595], [2.745, 0.303, 9.754], [2.664, 0.928, 14.76], [3.418, 9.474, 7.301], [1.839, 8.956, 15.299], [8.483, 7.932, 8.246], [7.108, 8.703, 12.467], [4.455, 5.193, 5.75], [5.246, 6.572, 5.388], [1.819, 4.564, 6.114], [5.75, 8.222, 13.164], [4.248, 5.209, 7.408], [4.089, 3.348, 11.172], [1.222, 3.918, 10.151], [1.624, 10.171, 12.93], [9.158, 4.349, 12.275], [0.328, 7.123, 8.71], [7.027, 5.782, 12.098], [0.836, 9.452, 11.635], [2.86, 3.792, 10.176], [0.644, 3.569, 8.619], [4.739, 2.2, 7.464], [10.146, 8.079, 6.336], [4.772, 8.794, 6.725], [8.587, 5.777, 11.736], [6.522, 4.073, 7.799], [7.016, 1.912, 6.187], [3.622, 9.763, 8.904], [6.17, 6.789, 7.846], [6.906, 0.718, 11.18], [5.922, 2.996, 6.708], [5.887, 7.631, 6.472], [6.858, 1.903, 10.096], [8.675, 8.676, 6.82], [4.94, 7.256, 12.085], [8.685, 10.321, 6.869], [0.961, 5.358, 10.956], [0.257, 4.085, 6.011], [2.465, 3.141, 6.636], [9.634, 6.789, 12.416], [2.119, 8.528, 7.154], [7.323, 1.287, 8.635], [10.026, 3.853, 7.465], [3.101, 0.407, 6.568], [5.366, 3.873, 5.448], [5.528, 5.869, 11.499], [0.922, 7.451, 7.217], [9.3, 2.9, 11.558], [5.396, 2.696, 10.355], [9.201, 5.213, 7.865], [1.464, 10.353, 14.61], [5.447, 5.55, 9.905], [3.167, 1.871, 7.316], [7.318, 8.254, 5.982], [9.75, 2.328, 22.423], [8.396, 9.332, 23.884], [3.145, 5.828, 23.894], [8.395, 5.827, 23.885], [9.763, 5.826, 22.417], [7.094, 4.075, 23.523], [9.763, 9.329, 22.415], [6.757, 3.852, 18.542], [4.439, 0.512, 18.306], [6.996, 7.53, 17.902], [1.848, 7.577, 23.524], [7.1, 7.578, 23.515], [9.58, 5.712, 20.259], [8.337, 0.592, 21.933], [5.946, 2.33, 23.952], [8.764, 0.022, 16.155], [8.292, 7.584, 19.707], [3.087, 4.07, 21.943], [4.711, 9.288, 16.325], [1.841, 0.58, 23.531], [1.278, 3.886, 18.708], [4.381, 9.283, 20.174], [4.413, 7.485, 18.197], [0.019, 0.422, 15.036], [5.658, 9.269, 18.321], [0.693, 2.328, 23.953], [5.616, 4.075, 22.139], [5.263, 2.378, 18.467], [2.83, 4.266, 19.791], [4.511, 5.828, 22.421], [0.367, 4.075, 22.14], [5.955, 5.833, 23.943], [9.403, 0.094, 18.096], [9.305, 2.357, 20.264], [3.099, 7.58, 21.939], [5.615, 0.582, 22.139], [4.499, 2.329, 22.43], [6.893, 10.44, 17.128], [3.024, 0.406, 19.805], [4.255, 5.873, 20.284], [5.956, 9.326, 23.945], [5.146, 1.666, 13.995], [5.626, 7.579, 22.127], [9.148, 1.811, 12.723], [7.094, 0.581, 23.522], [9.859, 7.546, 18.438], [4.51, 9.33, 22.423], [0.484, 9.372, 18.764], [3.137, 2.331, 23.912], [3.023, 7.624, 19.811], [8.338, 4.069, 21.935], [8.33, 4.135, 19.845], [0.704, 5.831, 23.948], [1.559, 0.557, 18.565], [3.144, 9.331, 23.895], [6.683, 1.609, 19.622], [0.367, 0.582, 22.14], [3.086, 0.592, 21.944], [5.676, 0.451, 15.483], [6.136, 7.4, 14.513], [1.842, 4.075, 23.53], [8.387, 2.33, 23.903], [1.802, 9.216, 20.308], [0.378, 7.578, 22.13], [7.122, 9.311, 19.746], [8.35, 7.58, 21.93], [8.317, 0.567, 19.805], [0.305, 5.609, 18.276], [9.59, 9.341, 20.333], [0.703, 9.325, 23.946], [7.422, 0.158, 14.527], [7.072, 5.917, 19.951], [8.734, 8.56, 15.811], [1.784, 3.917, 14.91], [4.194, 4.188, 18.307], [7.537, 6.962, 15.827], [3.995, 3.587, 14.459], [7.658, 3.825, 16.563], [3.185, 7.962, 16.344], [4.662, 4.624, 12.089], [0.814, 5.947, 16.368], [5.652, 5.774, 18.502], [8.659, 2.202, 16.013], [9.104, 4.493, 17.966], [3.202, 6.17, 15.404], [8.083, 10.422, 12.543], [10.314, 2.77, 14.574], [1.752, 6.093, 19.71], [2.011, 8.184, 17.979], [3.832, 2.347, 20.154], [8.438, 5.205, 15.361], [3.729, 0.668, 12.963], [5.747, 2.352, 16.481], [6.181, 5.42, 16.583]]}, "structure_after_r2SCAN": {"cell_angstrom": [10.5, 10.5, 29.0], "elements": "O Si O O O O Si O O O Si O O O Si O O Si O Si O Si O O O Si O Si Si O Si Si O O O O Si O O O O O Si O O O O O Si Si Si Si O O O O O O O O Si O O Si Si Si O O Si O Si O Hf O O O Hf Hf Hf O O O Hf Hf O O O Hf Hf O O Hf O O O O Hf O O Hf Hf Hf O O O O O O Hf O Hf O O O O O Hf O Hf Hf O Hf O Hf O O O O O O Hf O Hf O O O O O Hf Hf O O O O O O O Zr Ca Zr Zr O O Zr O O O Zr Ca O O O O Zr O O", "tags": "1010111101100101101110101000101111011100001000010010101001000001011011002222222111221221121211111221122211222111212121212121212122112212121112111111111111111111111111", "positions_angstrom": [[8.214, 2.779, 10.45], [9.276, 6.598, 8.764], [3.733, 0.565, 10.97], [2.996, 5.014, 5.047], [0.443, 2.713, 10.998], [1.441, 7.754, 11.599], [0.824, 6.344, 12.109], [1.389, 10.115, 10.262], [1.563, 6.036, 6.778], [8.692, 6.11, 10.165], [1.965, 5.21, 14.914], [9.256, 2.443, 7.332], [2.486, 1.594, 8.771], [9.926, 9.515, 11.854], [8.118, 1.306, 7.221], [3.519, 2.53, 12.512], [5.083, 9.4, 13.558], [5.619, 5.34, 8.318], [1.468, 5.846, 13.493], [2.763, 0.307, 9.747], [2.917, 0.579, 14.763], [3.418, 9.474, 7.301], [2.186, 8.524, 15.094], [8.483, 7.932, 8.246], [7.281, 8.528, 12.338], [4.455, 5.193, 5.75], [5.246, 6.572, 5.388], [1.819, 4.564, 6.114], [5.946, 8.079, 13.101], [4.248, 5.209, 7.408], [4.161, 3.255, 11.218], [1.281, 3.824, 10.134], [1.852, 9.976, 12.853], [9.251, 4.253, 12.213], [0.328, 7.123, 8.71], [7.107, 5.64, 12.09], [0.978, 9.304, 11.598], [2.919, 3.684, 10.235], [0.644, 3.569, 8.619], [4.739, 2.2, 7.464], [10.146, 8.079, 6.336], [4.772, 8.794, 6.725], [8.671, 5.684, 11.721], [6.522, 4.073, 7.799], [7.016, 1.912, 6.187], [3.622, 9.763, 8.904], [6.17, 6.789, 7.846], [6.95, 0.619, 11.172], [5.922, 2.996, 6.708], [5.887, 7.631, 6.472], [6.912, 1.838, 10.123], [8.675, 8.676, 6.82], [5.042, 7.175, 12.059], [8.685, 10.321, 6.869], [0.992, 5.269, 10.873], [0.257, 4.085, 6.011], [2.465, 3.141, 6.636], [9.742, 6.661, 12.43], [2.119, 8.528, 7.154], [7.323, 1.287, 8.635], [10.026, 3.853, 7.465], [3.101, 0.407, 6.568], [5.366, 3.873, 5.448], [5.609, 5.775, 11.493], [0.922, 7.451, 7.217], [9.401, 2.788, 11.556], [5.48, 2.652, 10.393], [9.201, 5.213, 7.865], [1.766, 9.962, 14.536], [5.478, 5.504, 9.903], [3.167, 1.871, 7.316], [7.318, 8.254, 5.982], [10.086, 1.918, 22.251], [8.731, 8.922, 23.711], [3.48, 5.417, 23.721], [8.731, 5.417, 23.712], [10.099, 5.416, 22.244], [7.429, 3.665, 23.35], [10.099, 8.919, 22.242], [7.098, 3.49, 18.368], [4.778, 0.152, 18.152], [7.312, 7.138, 17.747], [2.184, 7.167, 23.351], [7.436, 7.168, 23.342], [9.932, 5.293, 20.087], [8.672, 0.182, 21.761], [6.281, 1.92, 23.779], [9.015, -0.326, 16.028], [8.624, 7.198, 19.539], [3.423, 3.66, 21.77], [4.986, 8.944, 16.217], [2.176, 0.17, 23.358], [1.629, 3.492, 18.527], [4.717, 8.883, 19.99], [4.737, 7.072, 18.016], [0.314, -0.018, 14.99], [5.97, 8.881, 18.168], [1.028, 1.918, 23.78], [5.952, 3.665, 21.966], [5.617, 2.007, 18.334], [3.17, 3.874, 19.616], [4.846, 5.418, 22.248], [0.703, 3.665, 21.968], [6.291, 5.423, 23.771], [9.718, -0.303, 17.938], [9.666, 1.951, 20.1], [3.435, 7.17, 21.766], [5.95, 0.172, 21.966], [4.834, 1.919, 22.257], [7.165, 10.106, 17.008], [3.352, 0.019, 19.629], [4.607, 5.481, 20.11], [6.292, 8.916, 23.772], [5.37, 1.491, 13.963], [5.961, 7.169, 21.954], [9.274, 1.669, 12.699], [7.429, 0.17, 23.35], [10.191, 7.157, 18.285], [4.846, 8.919, 22.25], [0.818, 8.987, 18.6], [3.472, 1.921, 23.739], [3.353, 7.231, 19.635], [8.673, 3.659, 21.762], [8.673, 3.721, 19.67], [1.039, 5.421, 23.775], [1.889, 0.174, 18.4], [3.48, 8.921, 23.722], [7.041, 1.273, 19.509], [0.702, 0.172, 21.967], [3.421, 0.181, 21.772], [5.893, 0.161, 15.378], [6.328, 7.218, 14.427], [2.178, 3.665, 23.357], [8.723, 1.92, 23.73], [2.13, 8.821, 20.145], [0.713, 7.168, 21.958], [7.454, 8.925, 19.571], [8.686, 7.17, 21.757], [8.648, 0.178, 19.645], [0.636, 5.214, 18.136], [9.924, 8.947, 20.166], [1.038, 8.915, 23.774], [7.643, -0.098, 14.435], [7.428, 5.523, 19.782], [8.987, 8.224, 15.644], [2.072, 3.622, 14.773], [4.531, 3.798, 18.137], [7.789, 6.645, 15.667], [4.378, 3.53, 14.494], [7.995, 3.475, 16.385], [3.529, 7.564, 16.179], [4.74, 4.548, 12.1], [1.163, 5.651, 16.254], [5.99, 5.381, 18.34], [9.008, 1.862, 15.86], [9.452, 4.09, 17.802], [3.505, 5.797, 15.169], [8.208, 10.279, 12.45], [10.776, 2.284, 14.494], [2.099, 5.699, 19.538], [2.358, 7.826, 17.814], [4.164, 1.956, 19.994], [8.73, 4.922, 15.231], [3.931, 0.57, 12.925], [6.105, 2.029, 16.37], [6.435, 5.039, 16.385]]}, "run_times": ["melt and quench of 2 cells with the learned potential PET-MAD, 64 runs (166 atoms): 1,982 to 6,646 s each on 4 vCPUs (AMD EPYC, Intel Xeon).", "r²SCAN relaxation, 126 runs (166 atoms): 110 to 870 s each on 16 vCPUs (AMD EPYC, Intel Xeon).", "HSE06 single point, 4 runs (166 atoms): 451 to 991 s each on 16 vCPUs (AMD EPYC, Intel Xeon)."]}